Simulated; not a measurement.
{"formula": "Y5AsSe5", "space_group": "C2/m", "property": "band gap", "method": {"name": "HSE06, without phonons or spin–orbit coupling", "program": "dft", "known_error": "In our tests HSE06 closed several narrow gaps, of up to 0.3 eV, and an optical one of 0.75 eV. A zero can also be false where the real crystal has a lower symmetry."}, "notes": ["The calculation keeps the crystal's symmetry, so it could miss a gap that needs orbitals or charges to order, or atoms to pair."], "structure": {"cell": {"a": 12.836, "b": 5.731, "c": 8.1, "beta": 108.37}, "sites": [["Y", "2a", 0, 0, 0], ["Y", "4i", 0.3371, 0, 0.6678], ["Y", "4i", 0.3398, 0, 0.1713], ["As", "2b", 0, 0.5, 0], ["Se", "2d", 0, 0.5, 0.5], ["Se", "4i", 0.1678, 0, 0.3348], ["Se", "4i", 0.1689, 0, 0.8348]], "relaxed_in": "r²SCAN+rVV10", "starting_structure": "a calculated one from the Alexandria database"}, "values": {"band_gap_eV": 0.0}, "ground_state": {"method": "r²SCAN+rVV10", "program": "dft", "energy_above_hull_meV_per_atom": 0, "band_gap_eV": 0.0, "magnetic_order": "none"}, "run_times": {"this_property": ["HSE06 single point with band energies (11 atoms, 75 k-points, bands at 11 k-points): 37 s on 16 vCPUs (AMD EPYC)."]}}